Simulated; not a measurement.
{"formula": "Na2Cu2CrTe4", "space_group": "C2/m", "property": "relaxed structure and formation energy", "method": {"name": "r²SCAN", "program": "dft", "known_error": "On magnetic metals in our tests, it missed measured formation enthalpies by 0.08 eV per atom and volumes by 2% on average. Its competing phases and elements may have used any of our builds. Put on one zero, their energies agreed within 0.13 meV per atom in nine of ten, but about one magnetic run in fifty ended in another state."}, "notes": ["A learned potential took the relaxation's first steps, and DFT finished it. No distortion of lower symmetry was looked for, except any that an order of spins or orbitals brings, so the crystal may be unstable against one.", "The values with spin–orbit coupling rest on a further run, with no atom moved and the spins started along c. All the others leave it out.", "The hull is built from a list of measured and predicted phases of these elements, in the same method. Most of those were relaxed by a learned potential and then loosely by DFT, which in a few left the potential's cell as it was.", "In our tests the cohesive energies of 22 transition metals missed by 0.4 eV per atom on average, and a compound carries its elements' errors in proportion.", "The states at the Fermi level are averaged over about 0.1 eV.", "A label such as Te1 counts that element's sites, in the structure's order.", "The formation energy is relative to bcc Na, fcc Cu, antiferromagnetic bcc Cr and trigonal Te.", "Our list of phases has no other structure of this formula, so none was compared.", "r²SCAN can give a metal moments that are too large, or that the real one lacks, and can choose the wrong order."], "caution": "Some of these results are doubtful; see the notes after them.", "structure": {"cell": {"a": 15.287, "b": 4.017, "c": 7.831, "beta": 113.08}, "sites": [["Na", "4i", 0.1312, 0, 0.5687], ["Cu", "4i", 0.3066, 0, 0.0133], ["Cr", "2a", 0, 0, 0], ["Te", "4i", 0.1977, 0, 0.2008], ["Te", "4i", 0.4874, 0, 0.2349]], "relaxed_in": "r²SCAN", "before_relaxation": {"source": "a calculated one from the Alexandria database", "space_group": "C2/m", "cell": {"a": 15.371, "b": 4.03, "c": 7.788, "beta": 112.61}, "sites": [["Na", "4i", 0.1333, 0, 0.5771], ["Cu", "4i", 0.308, 0, 0.0179], ["Cr", "2a", 0, 0, 0], ["Te", "4i", 0.1943, 0, 0.2009], ["Te", "4i", 0.4882, 0, 0.2352]]}}, "values": {"formation_energy_eV_per_atom": -0.544, "energy_above_hull_meV_per_atom": 28, "cohesive_energy_eV_per_atom": 3.04, "band_gap_eV": 0.0, "states_at_fermi_level_per_eV_per_atom": 0.28, "unenhanced_sommerfeld_coefficient_mJ_per_K2_per_mol_of_atoms": 0.66, "density_g_per_cm3": 5.52, "volume_Å3_per_atom": 24.58, "magnetic_order": "antiferromagnetic", "kind_of_order_is_decided_in_this_method": false, "net_moment_μB_per_formula_unit": 0.0, "formation_energy_with_spin_orbit_eV_per_atom": -0.541, "band_gap_with_spin_orbit_eV": 0.0, "states_at_fermi_level_with_spin_orbit_per_eV_per_atom": 0.28, "dimensions_of_bonding": 3, "is_polar": false, "nearest_neighbours_Å": {"Cu–Te": 2.6, "Cr–Te": 2.78, "Na–Te": 3.23}, "neighbours": {"Na": "7 Te at 3.23 to 3.45 Å and 1 Cu at 3.46 Å", "Cu": "4 Te (2 at 2.60 and 2 at 2.62 Å) and 2 Cu at 2.61 Å [CuTe₄ tetrahedron, angles 100 to 120°]", "Cr": "6 Te (4 at 2.78 and 2 at 2.81 Å) [CrTe₆ octahedron]", "Te1": "3 Cu (2 at 2.60 and 1 at 2.62 Å), 1 Cr at 2.81 Å and 3 Na (2 at 3.23 and 1 at 3.41 Å)", "Te2": "1 Cu at 2.62 Å, 2 Cr at 2.78 Å and 4 Na (2 at 3.35 and 2 at 3.45 Å)"}, "shortest_distances_of_other_pairs_Å": {"Cu–Cr": 3.61, "Na–Na": 3.72}, "lowest_mixture_of_other_formulas": [{"formula": "NaCrTe2", "space_group": "P-3m1", "share_of_atoms": 0.444, "formation_energy_eV_per_atom": -0.766, "structure_is_from": "OQMD"}, {"formula": "Na3Cu4Te4", "space_group": "Pbam", "share_of_atoms": 0.407, "formation_energy_eV_per_atom": -0.534, "structure_is_by_analogy": true}, {"formula": "CuTe", "space_group": "C2/m", "share_of_atoms": 0.148, "formation_energy_eV_per_atom": -0.091, "structure_is_from": "our own calculations"}], "energy_above_that_mixture_meV_per_atom": 28}, "notes_on_the_results": {"notes": ["Through its 7 Te, Na shares faces with 3 Na and 1 Cr, edges with 4 Na, 3 Cu and 1 Cr, and corners with 7 Cu and 6 Cr. Through its 4 Te, Cu shares edges with 3 Na, 2 Cu and 2 Cr, and corners with 7 Na, 2 Cu (Cu–Te–Cu 101°) and 1 Cr. Through its 6 Te, Cr shares faces with 2 Na, edges with 2 Na, 4 Cu and 2 Cr, and corners with 12 Na and 2 Cu.", "The CuTe in the mixture lies 12 meV per atom below a measured form, which is in space group Pmmn (COD 1526237).", "The magnetic order is undecided, since the lowest states are too close to rank with confidence.", "Its electrons could fill whole bands, but these overlap the next by at least 1.33 eV."]}, "run_times": {"relaxation_and_ground_state": ["The learned potential PET-OMat, first guess at the structure, which DFT may not use (9 atoms): 7 s on 4 vCPUs (AMD EPYC).", "r²SCAN single point (9 atoms, 48 k-points, spin-polarised): 19 s on 4 vCPUs (Intel Xeon).", "r²SCAN single point, 15 runs (spin-polarised): from 7 s (9 atoms, 160 k-points, light settings) to 4.2 min (36 atoms, 60 k-points, light settings) on 16 vCPUs, summing to 9.9 min.", "r²SCAN relaxation, 4 runs (spin-polarised): from 14 s (9 atoms, 200 k-points, 5 steps) to 3.3 min (36 atoms, 120 k-points, 4 steps) on 16 vCPUs (Intel Xeon), summing to 4.9 min.", "r²SCAN single point with band energies (36 atoms, 120 k-points, bands at 108 k-points, spin-polarised): 4.0 min on 16 vCPUs (Intel Xeon).", "r²SCAN single point with density of states (36 atoms, 24 k-points, 192-point k-mesh for the density of states, spin-polarised): 49 s on 16 vCPUs (AMD EPYC).", "r²SCAN+SOC single point with density of states (36 atoms, 24 k-points, 192-point k-mesh for the density of states): 4.2 min on 16 vCPUs (AMD EPYC).", "Together these used 6.4 vCPU-hours."]}}